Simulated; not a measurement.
{"material": "amorphous SiO₂/largely crystalline HfO₂ with an oxide layer of Ba, at 10.9×10¹⁴ cations/cm²", "family": "thinner and thicker dipole layers between amorphous silica and largely crystalline hafnia", "design": {"dopant": "Ba", "codopant": null, "share": 50, "cations": 12}, "added_cations_1e14_per_cm2": {"Ba": 10.88}, "method": "Learned potentials made this structure. NEP89 quenched the two films, and PET-MAD relaxed them, and then, with every mass set to 25 u, melted the middle of the stack at 5000 K, held it at 3200 K for 4.5 ps, cooled it to 1400 K in 9 ps and then to 100 K, and relaxed it. r²SCAN at 500 eV (PAW, Γ point, dipole correction) then relaxed it for up to 12 steps, towards 0.12 eV/Å. Atoms tagged 0 stayed where the potentials put them, and those tagged 2 moved as one body. The undoped stacks' and crystalline oxides' values were calculated beforehand in the DFT code, with the same PAW files. A threshold shift is the vacuum step of a blank, which is the same stack with a layer of HfO₂, less this stack's. The blank's layer has as many cations as this one. What HSE06 adds to the blank is taken from a blank with eight. No cell was tested for whether bonds still join the silica to the hafnia.", "check_against_measurements": "At this dose the method failed its check. With La, Al and Y, mean shifts from the blank were 0.37 V off, where predicting no shift gives 0.29, though the three came out in the measured order. From the stack with no layer, which wasn't the check's zero, they were 0.20 V off. The measured values were interpolated or scaled from other doses, and the other elements and quantities are unchecked at this one. No measured shift was compared for Ba.", "limits": "There is no silicon channel, gate metal or fixed charge, and the layer was put at the interface by hand. The potentials have no explicit long-range electrostatics. PET-MAD's energies favour large dipoles more than r²SCAN's do, so it probably exaggerates differences between layers. The slab's free faces can set its gap. The melt's height is fixed by an assumed volume for each oxide, which the added thickness mostly repeats.", "note": "This is one small glass. Its step scatters from glass to glass by 0.6 to 1.2 V, depending on the layer, so only the mean of many is a prediction. A state's shares are as the DFT code divides it among the atoms, and another division would give other shares.", "zero_of_the_shifts": "The blank only adds HfO₂ to HfO₂, which should shift nothing, yet its vacuum step lies 0.41 ± 0.05 V from that of the stack with no layer, for an unknown cause. So the zero of these shifts is unsure by about that much, and those from the blank were mostly more negative than the measured ones.", "threshold_shift_of_all_cells_V": {"mean": -1.905, "standard_error": 0.092, "cells": 128, "mean_from_the_stack_with_no_layer": -1.495}, "r2SCAN": {"vacuum_step_hafnia_less_silica_eV": 1.02, "slab_gap_eV": 3.228, "highest_filled_state_shares": {"O": 0.95, "Si": 0.0, "Hf": 0.05, "Ba": 0.0}, "lowest_empty_state_shares": {"O": 0.71, "Si": 0.18, "Hf": 0.02, "Ba": 0.09}, "threshold_shift_V": -3.066, "largest_force_left_eV_per_angstrom": 0.092, "dopants": {"Ba": {"effective_coordination_number": 5.59, "oxygen_bond_angstrom": 2.687, "share_of_its_oxygens_on_Si": 0.47, "share_of_its_oxygens_on_Hf": 0.53}}, "Si_O_Si_bridges": 43, "oxygens_on_one_Si": 10, "O_O_bonds": 0}, "structure_from_the_learned_potentials": {"cell_angstrom": [10.5, 10.5, 31.0], "elements": "O O O O Si O O Si O O O Si O O Si O O Si O O O O O O O O O O Si O Si O Si O O Si O Si O O O O Si O Si O O Si O O Si Si Si O O Si O O O O O Si Si O Si Si O Si Si Si O O O O O O O O O O Hf Hf Hf Hf Hf O Hf O O Hf Hf O O O O O O O O Hf O O O Hf Hf O Hf O O Hf Hf O Hf O O Hf O O O O O O Hf O O Hf Hf Hf O O Hf Hf Hf O Hf O O O O O O O O O O Ba O Ba O O O Ba Ba Ba O Ba O Ba O Ba Ba Ba O O Ba O Ba O", "tags": "010000101011000010001100101101100111011101101010101010001111111000110110212121212221211122121222221122121221111222212111122112112111222211111221111111111111111111111111", "positions_angstrom": [[1.927, 1.31, 7.543], [6.458, 8.935, 14.311], [3.949, 4.829, 5.772], [0.362, 1.265, 5.422], [1.901, 1.433, 5.91], [4.692, 8.739, 5.287], [6.732, 5.909, 14.812], [2.369, 4.428, 5.902], [8.344, 3.794, 14.662], [0.579, 6.617, 7.345], [10.464, 3.845, 11.847], [3.181, 4.934, 11.969], [9.398, 4.539, 7.123], [5.057, 4.369, 7.972], [8.849, 8.543, 5.967], [2.846, 0.21, 5.395], [0.606, 9.23, 11.798], [0.757, 1.27, 8.659], [10.086, 7.746, 5.246], [2.122, 8.178, 5.766], [6.432, 7.477, 11.933], [7.924, 5.45, 12.343], [7.41, 8.107, 5.334], [7.438, 3.297, 8.348], [5.473, 2.84, 10.046], [5.612, 6.641, 6.581], [4.777, 7.879, 9.403], [2.277, 8.072, 10.208], [5.364, 5.053, 6.541], [9.419, 6.084, 14.356], [5.305, 2.67, 11.678], [6.166, 9.104, 7.406], [8.04, 3.655, 6.871], [2.332, 4.335, 10.716], [0.14, 4.984, 9.462], [8.805, 8.332, 9.179], [9.86, 1.13, 7.855], [10.007, 9.69, 12.984], [4.436, 1.232, 11.699], [0.664, 2.46, 9.703], [2.357, 2.89, 5.348], [8.282, 9.708, 9.7], [7.23, 6.274, 11.118], [6.804, 4.389, 6.06], [0.779, 3.867, 10.515], [1.598, 4.3, 7.357], [4.117, 9.096, 11.646], [5.981, 8.136, 6.098], [6.522, 10.104, 11.929], [1.528, 5.65, 5.147], [5.099, 10.339, 11.194], [9.491, 1.085, 6.267], [6.118, 3.988, 9.138], [8.904, 10.156, 5.816], [3.611, 9.394, 7.593], [0.962, 7.053, 5.828], [4.361, 3.85, 12.313], [10.379, 8.068, 9.589], [8.207, 7.014, 10.043], [1.103, 10.463, 9.551], [6.427, 5.229, 10.146], [6.987, 8.777, 12.79], [3.79, 7.782, 10.684], [8.875, 8.168, 7.541], [4.966, 9.235, 8.484], [0.256, 5.11, 7.861], [3.868, 6.367, 11.452], [8.017, 5.265, 14.089], [3.306, 9.262, 5.994], [0.968, 9.021, 10.228], [5.205, 10.409, 9.574], [8.444, 2.309, 6.047], [2.493, 6.716, 25.791], [2.912, 7.865, 21.729], [2.489, 1.467, 25.794], [8.55, 8.683, 18.162], [5.99, 9.156, 25.85], [0.819, 2.287, 20.641], [4.238, 1.506, 23.84], [4.076, 0.722, 17.161], [9.491, 5.345, 24.32], [4.241, 2.76, 25.424], [0.742, 8.008, 25.421], [10.293, 3.64, 19.629], [7.74, 8.009, 25.421], [0.462, 6.123, 19.942], [1.99, 5.945, 18.227], [5.772, 8.973, 17.588], [7.74, 1.509, 23.839], [0.741, 2.758, 25.422], [0.6, 0.258, 21.222], [2.491, 9.157, 25.853], [3.471, 5.831, 19.582], [0.742, 4.23, 24.033], [0.737, 1.508, 23.838], [2.491, 3.908, 25.851], [9.489, 6.713, 25.792], [7.738, 6.759, 23.837], [10.397, 10.266, 19.276], [1.017, 6.749, 21.799], [5.989, 6.716, 25.792], [9.491, 3.904, 25.845], [5.446, 2.546, 19.488], [2.493, 0.095, 24.325], [10.123, 8.18, 19.377], [5.99, 1.467, 25.794], [5.99, 5.345, 24.321], [0.961, 7.692, 17.894], [0.836, 4.281, 18.069], [7.844, 5.986, 21.293], [4.181, 9.593, 21.618], [7.74, 9.482, 24.034], [5.991, 0.096, 24.324], [9.491, 9.153, 25.845], [5.991, 3.907, 25.848], [6.759, 8.262, 19.22], [4.238, 6.757, 23.835], [2.448, 0.172, 22.165], [5.729, 0.14, 22.23], [0.538, 8.615, 21.13], [3.921, 0.065, 19.946], [4.24, 4.23, 24.034], [4.24, 8.007, 25.422], [9.482, 0.307, 22.176], [9.14, 2.347, 18.665], [7.741, 2.76, 25.422], [8.579, 0.455, 18.093], [5.086, 10.037, 15.827], [4.241, 9.48, 24.035], [2.528, 5.338, 22.139], [5.364, 0.746, 18.721], [4.224, 6.405, 21.336], [9.492, 0.095, 24.322], [0.744, 9.481, 24.035], [2.491, 5.345, 24.321], [7.74, 4.232, 24.033], [5.968, 5.453, 22.052], [5.334, 8.082, 20.765], [6.723, 2.524, 12.314], [8.438, 7.755, 20.567], [2.909, 5.529, 16.552], [9.491, 1.463, 25.794], [0.74, 6.756, 23.837], [3.496, 9.133, 15.241], [0.272, 9.235, 14.303], [0.503, 3.981, 15.1], [5.064, 1.05, 14.603], [2.5, 0.393, 13.451], [7.058, 10.382, 19.575], [1.967, 1.951, 15.249], [8.487, 4.326, 20.307], [6.982, 4.083, 18.108], [0.012, 6.462, 12.13], [4.26, 6.735, 14.714], [6.844, 1.19, 17.209], [4.004, 2.964, 15.885], [9.385, 0.21, 16.382], [1.51, 10.285, 16.82], [6.783, 6.251, 19.364], [7.531, 1.83, 21.424], [7.708, 1.449, 14.512], [8.748, 8.123, 15.69], [9.658, 5.732, 22.221], [8.636, 8.714, 12.808], [3.468, 2.652, 21.53], [9.617, 0.705, 12.769], [8.446, 1.545, 10.63], [2.353, 5.304, 13.276]]}, "structure_after_r2SCAN": {"cell_angstrom": [10.5, 10.5, 31.0], "elements": "O O O O Si O O Si O O O Si O O Si O O Si O O O O O O O O O O Si O Si O Si O O Si O Si O O O O Si O Si O O Si O O Si Si Si O O Si O O O O O Si Si O Si Si O Si Si Si O O O O O O O O O O Hf Hf Hf Hf Hf O Hf O O Hf Hf O O O O O O O O Hf O O O Hf Hf O Hf O O Hf Hf O Hf O O Hf O O O O O O Hf O O Hf Hf Hf O O Hf Hf Hf O Hf O O O O O O O O O O Ba O Ba O O O Ba Ba Ba O Ba O Ba O Ba Ba Ba O O Ba O Ba O", "tags": "010000101011000010001100101101100111011101101010101010001111111000110110212121212221211122121222221122121221111222212111122112112111222211111221111111111111111111111111", "positions_angstrom": [[1.927, 1.31, 7.543], [6.366, 8.961, 14.222], [3.949, 4.829, 5.772], [0.362, 1.265, 5.422], [1.901, 1.433, 5.91], [4.692, 8.739, 5.287], [6.695, 5.98, 14.71], [2.369, 4.428, 5.902], [8.211, 3.786, 14.603], [0.579, 6.617, 7.345], [10.443, 3.832, 11.829], [3.17, 4.952, 11.934], [9.398, 4.539, 7.123], [5.057, 4.369, 7.972], [8.849, 8.543, 5.967], [2.846, 0.21, 5.395], [0.541, 9.239, 11.777], [0.757, 1.27, 8.659], [10.086, 7.746, 5.246], [2.122, 8.178, 5.766], [6.392, 7.488, 11.855], [7.913, 5.465, 12.284], [7.41, 8.107, 5.334], [7.438, 3.297, 8.348], [5.439, 2.837, 10.011], [5.612, 6.641, 6.581], [4.764, 7.877, 9.381], [2.262, 8.09, 10.21], [5.364, 5.053, 6.541], [9.376, 6.038, 14.317], [5.266, 2.677, 11.642], [6.166, 9.104, 7.406], [8.04, 3.655, 6.871], [2.32, 4.335, 10.687], [0.124, 4.99, 9.454], [8.803, 8.339, 9.176], [9.86, 1.13, 7.855], [9.936, 9.67, 12.976], [4.388, 1.252, 11.646], [0.666, 2.472, 9.684], [2.357, 2.89, 5.348], [8.298, 9.727, 9.679], [7.214, 6.288, 11.072], [6.804, 4.389, 6.06], [0.767, 3.877, 10.504], [1.598, 4.3, 7.357], [4.111, 9.112, 11.613], [5.981, 8.136, 6.098], [6.506, 10.126, 11.868], [1.528, 5.65, 5.147], [5.072, 10.366, 11.166], [9.491, 1.085, 6.267], [6.113, 3.98, 9.131], [8.904, 10.156, 5.816], [3.611, 9.394, 7.593], [0.962, 7.053, 5.828], [4.345, 3.867, 12.272], [10.374, 8.057, 9.567], [8.175, 7.022, 9.983], [1.094, 10.463, 9.546], [6.419, 5.228, 10.114], [6.927, 8.78, 12.726], [3.779, 7.793, 10.669], [8.875, 8.168, 7.541], [4.966, 9.235, 8.484], [0.256, 5.11, 7.861], [3.859, 6.371, 11.405], [7.955, 5.261, 14.021], [3.306, 9.262, 5.994], [0.941, 9.021, 10.226], [5.184, 10.428, 9.545], [8.444, 2.309, 6.047], [2.206, 6.713, 25.623], [2.63, 7.84, 21.573], [2.202, 1.464, 25.626], [8.281, 8.646, 18.031], [5.704, 9.153, 25.681], [0.566, 2.245, 20.462], [3.951, 1.503, 23.671], [3.838, 0.606, 17.032], [9.205, 5.342, 24.151], [3.954, 2.756, 25.256], [0.455, 8.005, 25.253], [10.016, 3.595, 19.495], [7.453, 8.006, 25.253], [0.171, 6.094, 19.774], [1.681, 5.91, 18.091], [5.545, 8.819, 17.39], [7.453, 1.506, 23.671], [0.454, 2.755, 25.254], [0.329, 0.215, 21.068], [2.205, 9.154, 25.685], [3.164, 5.817, 19.427], [0.456, 4.227, 23.865], [0.45, 1.504, 23.669], [2.205, 3.904, 25.683], [9.203, 6.71, 25.623], [7.451, 6.755, 23.668], [10.126, 10.228, 19.116], [0.739, 6.717, 21.649], [5.702, 6.712, 25.623], [9.204, 3.901, 25.676], [5.12, 2.509, 19.292], [2.207, 0.092, 24.156], [9.85, 8.135, 19.241], [5.704, 1.463, 25.626], [5.704, 5.342, 24.152], [0.654, 7.649, 17.708], [0.524, 4.24, 17.906], [7.567, 5.949, 21.161], [3.894, 9.556, 21.471], [7.454, 9.478, 23.865], [5.704, 0.092, 24.156], [9.205, 9.15, 25.677], [5.705, 3.904, 25.68], [6.487, 8.192, 19.088], [3.952, 6.753, 23.666], [2.174, 0.158, 21.994], [5.433, 0.143, 22.042], [0.267, 8.584, 20.974], [3.622, -0.029, 19.762], [3.954, 4.226, 23.866], [3.954, 8.004, 25.253], [9.202, 0.292, 21.994], [8.856, 2.292, 18.544], [7.455, 2.756, 25.254], [8.328, 0.384, 17.975], [4.933, 10.006, 15.717], [3.954, 9.476, 23.867], [2.24, 5.312, 21.971], [5.09, 0.69, 18.617], [3.938, 6.378, 21.192], [9.206, 0.092, 24.154], [0.458, 9.478, 23.867], [2.205, 5.341, 24.153], [7.454, 4.228, 23.864], [5.677, 5.419, 21.891], [5.063, 8.043, 20.622], [6.691, 2.527, 12.256], [8.161, 7.711, 20.414], [2.614, 5.438, 16.432], [9.204, 1.46, 25.626], [0.453, 6.753, 23.669], [3.373, 9.094, 15.055], [0.19, 9.151, 14.271], [0.374, 3.923, 15.097], [4.886, 1.048, 14.503], [2.424, 0.39, 13.367], [6.779, 10.329, 19.423], [1.812, 1.892, 15.164], [8.216, 4.281, 20.172], [6.759, 4.014, 18.009], [0.023, 6.473, 12.198], [4.159, 6.691, 14.802], [6.567, 1.092, 17.063], [3.818, 2.89, 15.918], [9.143, 0.155, 16.26], [1.299, 10.19, 16.698], [6.52, 6.19, 19.208], [7.264, 1.801, 21.279], [7.558, 1.435, 14.484], [8.591, 8.069, 15.626], [9.381, 5.711, 22.052], [8.572, 8.698, 12.752], [3.181, 2.642, 21.407], [9.558, 0.689, 12.785], [8.457, 1.562, 10.662], [2.327, 5.32, 13.225]]}, "run_times": ["melt and quench of 2 cells with the learned potential PET-MAD, 64 runs (168 atoms): 2,013 to 5,289 s each on 4 vCPUs (AMD EPYC, Intel Xeon).", "r²SCAN relaxation, 127 runs (168 atoms): 137 to 1,746 s each on 16 vCPUs (AMD EPYC, Intel Xeon).", "HSE06 single point, 4 runs (168 atoms): 495 to 1,125 s each on 16 vCPUs (AMD EPYC, Intel Xeon).", "r²SCAN relaxation (168 atoms): 643 s on 16 vCPUs (AMD EPYC)."]}